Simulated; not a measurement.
{"formula": "PbUV2O9", "space_group": "P2_1/c", "property": "orbital make-up of the electronic states", "method": {"name": "r²SCAN, with Löwdin's projections of the states", "program": "our DFT code", "known_error": "In our tests on 61 crystals, our DFT code and VASP agreed within 0.05 eV on a centre and 1 point on a share nine times in ten, but another choice of orbitals often changes a share by 10 to 60% of itself, and typically moves a centre by 0.1 eV, or by 0.3 for an early metal's d and 0.7 for a metal's p."}, "notes": ["Our DFT code projects the states on free atoms' orbitals, made orthogonal by Löwdin's method, and our own script averages over energy, so counts and shares are approximate.", "A shell's centre is the mean energy of the middle 80% of its filled states, over all its element's atoms, and its marks are the means around their 10% and 90% points. Its count includes its share of the bonds, so a formally empty shell has one too.", "What a shell has below the lowest energy that is counted, as in the 2s bands of N, O and F, is left out, so its count can be short.", "Energies are from the valence-band top, and states are counted down to −12 eV, or −17 for Pb 6s. A shell may have gaps between its marks, so its centre is a mean and needn't be a level. Weight in a distant band can pull a mark far out, and the centre too.", "In reality the 5f states of U are much changed by spin–orbit coupling and by correlation, which are left out, so their figures are only a rough guide.", "The shares of the highest filled and the lowest empty state are means over any states that are degenerate with them. Those within 0.3 eV can differ, since a flatter band nearby can outweigh that state.", "The rest of the states lies in shells that aren't named, such as most elements' outer s, or in no orbital, as between the atoms. Most metals' empty p shells aren't projected on, so their neighbours' counts and shares take in part of that weight.", "The d shell of U is wide enough to take in part of the neighbours' states, so its weight in the filled states can be too high.", "These states are calculated without spin–orbit coupling, which would split Pb 6p.", "The remaining notes are on the crystal's structure and ground state.", "Where empty 5f levels set the gap, that in r²SCAN can be far narrower than a hybrid functional's, and we haven't tested it against measurement.", "With spin–orbit coupling a gap in r²SCAN is usually too narrow, so it needn't be nearer the real one than the gap without."], "caution": "The crystal's structure or ground state is in some doubt; see the notes after the results.", "structure": {"cell": {"a": 6.934, "b": 9.677, "c": 13.418, "beta": 118.65}, "sites": [["Pb", "4e", 0.1588, 0.1869, 0.4657], ["U", "4e", 0.2721, 0.5044, 0.7289], ["V", "4e", 0.2361, 0.5384, 0.3301], ["V", "4e", 0.3156, 0.7258, 0.0351], ["O", "4e", 0.0045, 0.6131, 0.229], ["O", "4e", 0.1188, 0.096, 0.8602], ["O", "4e", 0.1337, 0.6032, 0.9673], ["O", "4e", 0.1733, 0.1184, 0.114], ["O", "4e", 0.2095, 0.6954, 0.6123], ["O", "4e", 0.3621, 0.6447, 0.4527], ["O", "4e", 0.3837, 0.6251, 0.8439], ["O", "4e", 0.4096, 0.0058, 0.7792], ["O", "4e", 0.4348, 0.1552, 0.3755]], "relaxed_in": "r²SCAN", "starting_structure": "a calculated one from the Materials Project"}, "values": {"filled_shells": {"Pb 6s": {"electrons_per_atom": 1.9, "centre_eV": -4.79, "lower_mark_eV": -6.5, "upper_mark_eV": -0.5}, "Pb 6p": {"electrons_per_atom": 0.8, "centre_eV": -3.07, "lower_mark_eV": -4.4, "upper_mark_eV": -1.0}, "U 6d": {"electrons_per_atom": 1.6, "centre_eV": -3.29, "lower_mark_eV": -4.2, "upper_mark_eV": -1.9}, "U 5f": {"electrons_per_atom": 2.6, "centre_eV": -1.82, "lower_mark_eV": -3.3, "upper_mark_eV": -0.3}, "V 3d": {"electrons_per_atom": 2.9, "centre_eV": -3.21, "lower_mark_eV": -4.3, "upper_mark_eV": -1.7}, "O 2p": {"electrons_per_atom": 4.7, "centre_eV": -2.28, "lower_mark_eV": -4.0, "upper_mark_eV": -0.7}}, "shares_within_0.3_eV_of_the_valence_band_top_percent": {"O 2p": 68, "U 5f": 16, "Pb 6s": 7, "V 3d": 2, "Pb 6p": 1, "the rest": 5}, "shares_within_0.3_eV_of_the_conduction_band_bottom_percent": {"U 5f": 89, "V 3d": 6, "O 2p": 3, "the rest": 1}, "shares_of_the_highest_filled_state_percent": {"O 2p": 69, "Pb 6s": 12, "U 5f": 11, "V 3d": 2, "Pb 6p": 1, "the rest": 4}, "shares_of_the_lowest_empty_state_percent": {"U 5f": 92, "V 3d": 6, "O 2p": 1}}, "ground_state": {"method": "r²SCAN", "program": "our DFT code", "energy_above_hull_meV_per_atom": 0, "magnetic_order": "none"}, "notes_on_the_results": {"notes": ["The remaining notes are on the crystal's structure and ground state.", "The ground state's band edges weren't searched for again with spin–orbit coupling, so its gap with that may be too wide."]}, "run_times": {"this_property": ["Our DFT code, r²SCAN single point with density of states (52 atoms, 36 k-points, 240-point k-mesh for the density of states): 5.9 min on 16 vCPUs (Intel Xeon)."]}}